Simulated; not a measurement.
{"formula": "LiBaLuO3", "space_group": "Cmcm", "property": "electric field gradients and quadrupole couplings", "method": {"name": "r²SCAN", "program": "dft", "known_error": "In our tests on 74 crystals, 83 quadrupole couplings of various elements lay typically 10% from the measured ones, and within 25% four times in five, though small ones can be far off."}, "notes": ["The gradients are for atoms at rest. Vzz is the tensor's principal value of largest size. A coupling is the size of eQVzz/h, for the isotope's tabulated quadrupole moment Q (Stone, IAEA, INDC(NDS)-0833, 2021). A site's number counts its element's sites in the structure's order.", "Spin–orbit coupling is left out, which can move the gradients at and beside Lu. In our tests it moved some heavy elements' by next to nothing, and Bi's in Bi₂Se₃ by over half.", "The remaining notes are on the crystal's structure and ground state.", "The gap in r²SCAN is typically 20 to 30% too narrow, by our tests."], "structure": {"cell": {"a": 3.438, "b": 11.535, "c": 8.516}, "sites": [["Li", "4c", 0, 0.4668, 0.25], ["Ba", "4c", 0, 0.7391, 0.25], ["Lu", "4a", 0, 0, 0], ["O", "4c", 0, 0.0531, 0.25], ["O", "8f", 0, 0.381, 0.0619]], "relaxed_in": "r²SCAN", "starting_structure": "a guess, made by putting other elements into another crystal's structure, and relaxing or resizing it with learned potentials"}, "values": {"sites": {"Li": {"Vzz_1e21_V_per_m2": -0.088, "asymmetry": 0.28, "Vzz_axis": "along c", "isotope": "7Li", "quadrupole_coupling_size_MHz": 0.086, "highest_NQR_line_MHz": 0.043}, "Ba": {"Vzz_1e21_V_per_m2": 10.3, "asymmetry": 0.27, "isotope": "137Ba", "quadrupole_coupling_size_MHz": 58.6, "highest_NQR_line_MHz": 29.7}, "Lu": {"Vzz_1e21_V_per_m2": 14.5, "asymmetry": 0.17, "isotope": "175Lu", "quadrupole_coupling_size_MHz": 1224, "highest_NQR_line_MHz": 261}, "O1": {"Vzz_1e21_V_per_m2": -1.09, "asymmetry": 0.32, "isotope": "17O", "quadrupole_coupling_size_MHz": 0.675, "highest_NQR_line_MHz": 0.199}, "O2": {"Vzz_1e21_V_per_m2": -0.49, "asymmetry": 0.43, "isotope": "17O", "quadrupole_coupling_size_MHz": 0.302, "highest_NQR_line_MHz": 0.088}}}, "ground_state": {"method": "r²SCAN", "program": "dft", "energy_above_hull_meV_per_atom": 0, "magnetic_order": "none"}, "run_times": {"this_property": ["r²SCAN single point with electric field gradients (12 atoms, 288 k-points): 14 s on 4 vCPUs (AMD EPYC)."]}}